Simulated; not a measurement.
{"formula": "BaBrCl", "space_group": "Pnma", "property": "band gap under pressure", "method": {"name": "r²SCAN+rVV10, from cells of slightly less and more volume with the shape and atoms relaxed, at 0 K", "program": "dft", "known_error": "In our tests of r²SCAN on nine mostly stiff crystals without moments, the gap's dE/d ln V was on average 1.0 eV from the measured one and its dE/dP 7 meV per GPa, though a soft crystal's error per GPa can be many times that."}, "notes": ["The remaining notes are on the crystal's structure and ground state.", "The gap of a halide in r²SCAN+rVV10 is typically 25 to 35% too narrow, by our tests."], "caution": "The crystal's structure or ground state is in some doubt; see the notes after the results.", "values": {"gap_slope_with_pressure_meV_per_GPa": -161, "gap_slope_with_log_volume_eV": 3.49, "least_direct_gap_slope_with_log_volume_eV": 2.76, "hydrostatic_bulk_modulus_GPa": 21.7}, "structure": {"cell": {"a": 7.928, "b": 4.918, "c": 9.944}, "sites": [["Ba", "4c", 0.23, 0.25, 0.1059], ["Br", "4c", 0.1432, 0.25, 0.4202], ["Cl", "4c", 0.5156, 0.25, 0.661]], "relaxed_in": "r²SCAN+rVV10", "starting_structure": "a calculated one from the Materials Project"}, "ground_state": {"method": "r²SCAN+rVV10", "program": "dft", "energy_above_hull_meV_per_atom": 82, "band_gap_eV": 5.21, "magnetic_order": "none"}, "notes_on_the_results": {"notes": ["With 2% less and more volume (steps of 0.02 in ln V), and the shape and atoms relaxed, the pressure changes by +0.46 and −0.40 GPa, which is a bulk modulus of 21.7 GPa. Each 1% of volume changes a by 0.38%, b by 0.30% and c by 0.32%.", "The r²SCAN+rVV10 gap changes by −71 meV when squeezed and by +69 meV when stretched, so dE/d ln V is 3.49 eV and dE/dP is −161.1 meV per GPa.", "The least direct gap changes by −57 meV when squeezed and by +54 meV when stretched, so its dE/d ln V is 2.76 eV and its dE/dP is −127.5 meV per GPa.", "The remaining notes are on the crystal's structure and ground state.", "The crystal lies 82 meV per atom above another structure of this formula, one from the Materials Project in space group Pnma too but with its atoms arranged differently."]}, "run_times": {"this_property": ["r²SCAN+rVV10 relaxation in a fixed cell, 8 runs (12 atoms, 108 k-points): from 8 s (1 step) to 17 s (4 steps) on 16 vCPUs (AMD EPYC), summing to 91 s.", "r²SCAN+rVV10 single point with band energies, 3 runs (12 atoms, 45 k-points): from 7 s (bands at 29 k-points) to 11 s (bands at 54 k-points) on 16 vCPUs (AMD EPYC), summing to 25 s.", "Together these used 31 vCPU-minutes."]}}